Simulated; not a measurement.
{"formula": "K2BaZn2O4", "space_group": "C2/m", "property": "effective masses", "method": {"name": "r²SCAN without spin–orbit coupling or phonons, as the bare bands' conductivity masses, averaged over each edge's carriers at 300 K", "program": "The DFT code and BoltzTraP2 26.3.1", "known_error": "We have no test on bands as narrow as its holes', whose masses depend strongly on the functional, and whose real carriers often hop as small polarons, while in our tests the electrons' masses of 12 semiconductors were 8% off HSE06's."}, "notes": ["A carrier's mass is the harmonic mean over directions.", "The distance to the next band is the least at one k-point, among the states within 0.1 eV of the edge.", "Coordinates of k are in the reciprocal axes of the conventional cell.", "The remaining notes are on the crystal's structure and ground state.", "The gap of an oxide of Zn, Cd, In or tetravalent Sn in r²SCAN is often half the real one."], "structure": {"cell": {"a": 12.324, "b": 3.692, "c": 9.246, "beta": 129.55}, "sites": [["K", "4i", 0.1621, 0, 0.763], ["Ba", "2a", 0, 0, 0], ["Zn", "4i", 0.3596, 0, 0.6243], ["O", "4i", 0.2313, 0, 0.3568], ["O", "4i", 0.4505, 0, 0.1586]], "relaxed_in": "r²SCAN", "starting_structure": "a calculated one from the Alexandria database"}, "values": {"electron_mass_mₑ": 0.44, "electron_masses_by_direction_mₑ": {"at 20° from [101]": 0.33, "along b": 0.51, "along [10−1]": 0.53}, "electron_density_of_states_mass_mₑ": 0.44, "effective_density_of_conduction_states_at_300_K_per_cm3": 7.3e+18, "conduction_bottom_at": "Γ", "distance_to_the_next_conduction_band_eV": 2.37, "hole_mass_mₑ": 3.7, "hole_masses_by_direction_mₑ": {"along b": 2.7, "at 12° from the normal to the ab plane": 3.2, "at 12° from a": 7.2}, "hole_density_of_states_mass_mₑ": 6.8, "effective_density_of_valence_states_at_300_K_per_cm3": 4.5e+20, "valence_top_at": "zone-boundary point k = (0.5, 0.5, 0)", "distance_to_the_next_valence_band_eV": 0.04}, "ground_state": {"method": "r²SCAN", "program": "dft", "energy_above_hull_meV_per_atom": 49, "magnetic_order": "none"}, "run_times": {"this_property": ["r²SCAN single point with band energies (9 atoms, 60 k-points, bands at 104 k-points): 16 s on 4 vCPUs (Intel Xeon).", "r²SCAN single point with band energies, 4 runs (9 atoms, 60 k-points): from 4 s (bands at 270 k-points) to 14 s (bands at 293 k-points) on 16 vCPUs, summing to 28 s.", "BoltzTraP2, band interpolation and Boltzmann transport (9 atoms, 5 bands, 627 irreducible k-points): 7 s on 4 vCPUs (AMD EPYC).", "Together these used 9.0 vCPU-minutes."]}}